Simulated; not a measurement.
{"formula": "AgCd2AlTe4", "space_group": "I-42m", "property": "dielectric response", "method": {"name": "r²SCAN perturbation theory for the field, and r²SCAN+rVV10 finite displacements for the vibrations, at 0 K", "program": "dft", "known_error": "In our tests against measurements, in r²SCAN, electronic permittivities over 5, in transition metals' compounds, were typically 16% too high (12 crystals), and static ones under 20 in those compounds were 13% off (10, mostly measured at room temperature)."}, "notes": ["In our tests on crystals that have gaps under 1.5 eV and no Pb or Bi, the electronic permittivity was up to 40% off.", "The indices and the reflectance, at normal incidence, hold well below the gap and above the vibrations, and the polarisability is by Clausius and Mossotti's relation. A single permittivity is a mean over directions, and the single index and the reflectance follow from the mean electronic permittivity. The principal indices are listed lowest first, and the birefringence is their spread.", "Tensors have x along a and y in the plane of a and b, and a Born tensor is that of the atom at its site's listed position, with a row for each direction of the field.", "The listed frequencies are harmonic, at Γ and transverse, with each degenerate set given once. Stability away from Γ wasn't calculated.", "The static permittivity is for a cell that keeps its shape, so it leaves out any part from a piezoelectric strain.", "The values leave out spin–orbit coupling.", "The remaining notes are on the crystal's structure and ground state.", "r²SCAN+rVV10 puts Cu's and Ag's filled d levels too high, so such a compound's gap is typically 0.6 to 1.1 eV too narrow, and can close.", "With spin–orbit coupling a gap in r²SCAN+rVV10 is usually too narrow, so it needn't be nearer the real one than the gap without."], "caution": "Some of these results are doubtful; see the notes after them.", "structure": {"cell": {"a": 6.431, "c": 12.524}, "sites": [["Ag", "2a", 0, 0, 0], ["Cd", "4d", 0, 0.5, 0.25], ["Al", "2b", 0, 0, 0.5], ["Te", "8i", 0.239, 0.239, 0.3825]], "relaxed_in": "r²SCAN+rVV10", "starting_structure": "a calculated one, made by putting other elements into a structure from the Materials Project or the Crystallography Open Database and relaxing it with the learned potential PET-OMat"}, "values": {"static_permittivity": 10.1, "electronic_permittivity": 7.53, "ionic_permittivity": 2.57, "refractive_index": 2.74, "principal_refractive_indices": [2.735, 2.749, 2.749], "birefringence": 0.013, "reflectance_below_the_gap": 0.217, "electronic_polarisability_Å3_per_formula_unit": 42.4, "static_permittivity_tensor": [[10.2, 0, 0], [0, 10.2, 0], [0, 0, 9.89]], "electronic_permittivity_tensor": [[7.56, 0, 0], [0, 7.56, 0], [0, 0, 7.48]], "born_charges_e": [{"site": "Ag", "mean": 1.1, "tensor": [[1.2, 0, 0], [0, 1.2, 0], [0, 0, 0.89]]}, {"site": "Cd", "mean": 2.23, "tensor": [[2.21, 0.08, 0], [-0.08, 2.21, 0], [0, 0, 2.29]]}, {"site": "Al", "mean": 2.42, "tensor": [[2.39, 0, 0], [0, 2.39, 0], [0, 0, 2.48]]}, {"site": "Te", "mean": -2.0, "tensor": [[-2.0, 0.04, 0.41], [0.04, -2.0, 0.41], [0.36, 0.36, -1.98]]}], "infrared_active_frequencies_cm-1": [30, 54, 61, 114, 127, 139, 145, 149, 297, 304], "permittivity_that_each_adds": [0.07, 0.0, 0.19, 0.49, 0.01, 0.59, 0.0, 0.63, 0.2, 0.38], "other_optical_frequencies_cm-1": [45, 122, 123, 143, 162], "highest_polar_longitudinal_frequency_cm-1": 316}, "ground_state": {"method": "r²SCAN+rVV10", "program": "dft", "energy_above_hull_meV_per_atom": 1, "magnetic_order": "none"}, "notes_on_the_results": {"notes": ["The least direct gap is only 1.41 eV in r²SCAN, whose gaps are usually too narrow, so the electronic permittivity and the figures that follow from it may be too large. In our tests r²SCAN's ε∞ was 7% above measurement in GaAs, but 29% in Cu₂O, whose band edge has d states.", "Of the 2.57 that the ions add to the mean permittivity, 0.63 comes from the vibration at 149 cm⁻¹ (kinetic energy 59% Te and 41% Cd), 0.59 from that at 139 cm⁻¹ (67% Cd and 32% Te) and 0.49 from that at 114 cm⁻¹ (48% Ag, 27% Te and 23% Cd). The lowest vibration that adds 0.1 or more is at 61 cm⁻¹ (49% Te and 45% Cd), and adds 0.19. The polar vibrations' mean frequency, weighted by what each adds and taken over inverse squares, is 127 cm⁻¹. That leaves out those under 61 cm⁻¹, which together add only 0.07.", "The lowest optical vibration's kinetic energy is 41% Te, 33% Ag and 27% Cd, and the highest one's 89% Al and 11% Te."]}, "run_times": {"this_property": ["r²SCAN+rVV10 finite-difference Γ-point phonons with their ground state (8 atoms, 5×5×5 k-mesh): 2.4 min on 16 vCPUs (AMD EPYC).", "r²SCAN DFPT permittivity and Born charges with their ground state (8 atoms, 5×5×5 k-mesh, 10×10×10 k-mesh for the field's response in a reduced basis): 2.6 min on 16 vCPUs (AMD EPYC).", "Together these used 80 vCPU-minutes."]}}